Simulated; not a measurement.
{"series": "Loss of a proton from Y(III) with 1 × malonate, at a net charge of q", "what_changes": "the net charge q, by protons", "about": "These values are gathered from the members' own records, and the series may have further members that aren't given here. A pair of members is compared in the methods that have both. The methods disagree on it if two put it in opposite orders, each by more than any stated margin, and it's otherwise too close to tell if one is within that margin. Signs are counted likewise. A percentage is null where the mean size is within the margin. Agreement between methods doesn't show that they're right.", "quantities": [{"quantity": "pKa, with 12 outer waters", "methods_and_checks": ["Single points in def2-TZVPD and SMD water, with any CCSD(T) in a local approximation (DLPNO) and near its basis limit, on B3LYP-D4's structures and vibrations of the lowest forms that a learned potential proposed, at 25 °C. Any CCSD(T) has ωB97M-V's outer waters. All methods share their arrangements, which scatter by about 6 kJ/mol a solute, so small differences between members may be chance. Against 183 pKa values of complexes and oxoacids that were measured, or follow from measured constants, ωB97M-V's values with 12 outer waters were 1.6 powers of ten off on average (26% of their mean size), with a mean error of −0.3. The other methods' average misses were: PBE0-D3(BJ) 2.2, r²SCAN-D4 2.6, CCSD(T) 2.1 (on 81). Between like-charged cases that differ only in the ion or the ligand, the 1548 changes were off by 55% of their measured mean size, and 90% of the 1221 of a power of ten or more had the right sign. Within one oxidation state, the 563 changes were off by 80% of their measured mean size, and 85% of the 362 of a power of ten or more had the right sign. The check of ωB97M-V, whose marks were 2 powers of ten, 50% and 85%, was missed. "], "members": [{"member": "q = +2", "note": "[Y(C₃H₃O₄)(H₂O)₇]²⁺ ⇌ [Y(C₃H₂O₄)(H₂O)₅]⁺ + 2 H₂O + H⁺.", "ωB97M-V": 0.9, "PBE0-D3(BJ)": -2.5, "r²SCAN-D4": -1.3}, {"member": "q = +1", "note": "[Y(C₃H₂O₄)(H₂O)₅]⁺ ⇌ [Y(C₃H₂O₄)(OH)(H₂O)₄] + H⁺.", "ωB97M-V": 9.8, "PBE0-D3(BJ)": 8.0, "r²SCAN-D4": 7.2, "CCSD(T)": 10.4}], "agreement": {"margin": 0.5, "all methods": {"on_each_member's_sign": {"agree": 1, "disagree": 1}, "on_each_pair's_order": {"agree": 1, "disagree": 0}}, "PBE0-D3(BJ) against ωB97M-V": {"on_each_member's_sign": {"agree": 1, "disagree": 1}, "on_each_pair's_order": {"agree": 1, "disagree": 0}, "mean_difference": -2.6, "mean_absolute_difference_as_percent_of_the_mean_size": 48.6, "mean_absolute_difference_in_changes_between_members_as_percent_of_their_mean_size": 18.0}, "r²SCAN-D4 against ωB97M-V": {"on_each_member's_sign": {"agree": 1, "disagree": 1}, "on_each_pair's_order": {"agree": 1, "disagree": 0}, "mean_difference": -2.4, "mean_absolute_difference_as_percent_of_the_mean_size": 44.9, "mean_absolute_difference_in_changes_between_members_as_percent_of_their_mean_size": 4.5}}}, {"quantity": "pKa, with no outer waters", "methods_and_checks": ["Single points in def2-TZVPD and SMD water, with any CCSD(T) in a local approximation (DLPNO) and near its basis limit, on B3LYP-D4's structures and vibrations of the lowest forms that a learned potential proposed, at 25 °C. Each species' form was chosen by ωB97M-V, allowing for outer waters, and so needn't be its lowest without them, or in another method. Against 184 pKa values of complexes and oxoacids that were measured, or follow from measured constants, ωB97M-V's values with no outer waters were 3.7 powers of ten off on average (61% of their mean size), with a mean error of −1.6. The other methods' average misses were: PBE0-D3(BJ) 3.7, r²SCAN-D4 3.6, LC-ωPBE-D3(BJ) 3.8, CCSD(T) 4.3 (on 98). Between like-charged cases that differ only in the ion or the ligand, the 1583 changes were off by 91% of their measured mean size, and 87% of the 1256 of a power of ten or more had the right sign. Within one oxidation state, the 564 changes were off by 118% of their measured mean size, and 85% of the 363 of a power of ten or more had the right sign. The check of ωB97M-V, whose marks were 2 powers of ten, 50% and 85%, was missed. "], "members": [{"member": "q = +2", "note": "[Y(C₃H₃O₄)(H₂O)₇]²⁺ ⇌ [Y(C₃H₂O₄)(H₂O)₅]⁺ + 2 H₂O + H⁺.", "ωB97M-V": -1.0, "PBE0-D3(BJ)": 0.4, "r²SCAN-D4": 1.1, "LC-ωPBE-D3(BJ)": -0.2}, {"member": "q = +1", "note": "[Y(C₃H₂O₄)(H₂O)₅]⁺ ⇌ [Y(C₃H₂O₄)(OH)(H₂O)₄] + H⁺.", "ωB97M-V": 8.5, "PBE0-D3(BJ)": 11.2, "r²SCAN-D4": 9.6, "LC-ωPBE-D3(BJ)": 11.6, "CCSD(T)": 10.8}], "agreement": {"margin": 0.5, "all methods": {"on_each_member's_sign": {"agree": 1, "disagree": 1}, "on_each_pair's_order": {"agree": 1, "disagree": 0}}, "PBE0-D3(BJ) against ωB97M-V": {"on_each_member's_sign": {"agree": 1, "disagree": 0, "too_close_to_tell": 1}, "on_each_pair's_order": {"agree": 1, "disagree": 0}, "mean_difference": 2.05, "mean_absolute_difference_as_percent_of_the_mean_size": 43.2, "mean_absolute_difference_in_changes_between_members_as_percent_of_their_mean_size": 13.7}, "r²SCAN-D4 against ωB97M-V": {"on_each_member's_sign": {"agree": 1, "disagree": 1}, "on_each_pair's_order": {"agree": 1, "disagree": 0}, "mean_difference": 1.6, "mean_absolute_difference_as_percent_of_the_mean_size": 33.7, "mean_absolute_difference_in_changes_between_members_as_percent_of_their_mean_size": 10.5}, "LC-ωPBE-D3(BJ) against ωB97M-V": {"on_each_member's_sign": {"agree": 1, "disagree": 0, "too_close_to_tell": 1}, "on_each_pair's_order": {"agree": 1, "disagree": 0}, "mean_difference": 1.95, "mean_absolute_difference_as_percent_of_the_mean_size": 41.1, "mean_absolute_difference_in_changes_between_members_as_percent_of_their_mean_size": 24.2}}}]}